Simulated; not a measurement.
{"what": "Modifying a surface, as before an etch: added HF, on bare wurtzite ZnO(10-10)", "coverage": "12 HF molecules in the cell, which is 8.9 per nm², or 3/2 for each (1×1) cell of the unreconstructed face", "series": "The coverage changes, through 1, 2, 4, 6, 8 and 12 in the cell.", "method": "Plane-wave PAW DFT in our DFT code, with a smooth cutoff centred on 570 eV, a Γ-centred 2×2 mesh, a dipole correction, and Gaussian smearing of 0.02 eV, extrapolated to zero. Slabs and gases were relaxed in r²SCAN+rVV10. RPBE, rev-vdW-DF2 and HSE06 are single points on the r²SCAN+rVV10 structures and lattice, and of those only rev-vdW-DF2 has dispersion. The cell keeps the untreated lattice, so a modified layer can be strained. Energies have no zero-point, thermal or spin–orbit terms, and none is a barrier. Each slab's energy had a search for lower electronic states, spin-polarised ones included (a lighter one in HSE06). Each gas is the lowest of a few shapes, in each functional's own lowest spin, which needn't be the measured ground state.", "starting_surface": "Zn₆₄O₆₄, over 134.1 Å². The slab was cut from the bulk crystal, with 4 bilayers, of which the lowest 2 are held. Its back is bare and relaxed.", "search": "Basin hopping with short anneals, on the learned potentials PET-MAD-XS and PET-MAD-S (1.6), which have no spin, tried 22,904 structures, with the added atoms on the surface, in its bonds and beneath it. From the lowest, 400 more were tried on another learned potential. The lowest structures at a lower coverage (repeated at other sites) and with other added elements were also tried here, first on a learned potential. The surface's own atoms could move, but none was added or lost. A structure didn't count if a molecule had come off (but for a hydride that hydrogen bonds hold), if two like added atoms had bonded, if one lay among the held atoms, or if it stood over 6 Å above the starting top. DFT calculated 20 of them and relaxed 16, with PET-MAD-S choosing the optimiser's steps. The lowest in this cell needn't be the real surface's form, nor one that it can reach.", "known_errors": "This surface's values haven't been checked against measurements. On elemental metals, r²SCAN+rVV10 overbound 14 measured adatoms by a mean 12% of their bonds (0.41 eV), and RPBE erred by 5%. Against nine measured enthalpies of reactions among main-group gases, the bare electronic energies were off by a mean 2% (0.16 eV) in r²SCAN+rVV10, 8% in RPBE, 5% in rev-vdW-DF2 and 2% in HSE06. Against four of tungsten's fluorides, which also lack spin–orbit coupling, r²SCAN+rVV10 overbound by a mean 7% (0.9 eV). Removal energies haven't been checked against measurements, and aren't etch rates. They can jump by several eV between coverages, with how well the hole heals. Of about 1,600 whose remaining atoms another calculation also reached, a fifth were over 10% lower with the rest in its lowest known form. RPBE's removal energies can be far below the others'. In one test each on Si, TiN and HfO₂, relaxing the slabs in RPBE at its own volume raised them by 1, 5 and 19% (up to 0.65 eV), which closed under a fifth of that difference. A second search, twice as hard and from another seed, ended over 0.05 eV a cell above or below the first in 3 of 78 plain overlayers, and in 33 of 76 rebuilt layers. Those 33 differed by a median 3% of the mean reaction energy (0.04 eV), and four by over 10%. On the same structures and one k-point, VASP differed from our DFT code by a mean 0.7% in both 173 reaction energies (0.01 eV) and 100 removal energies (0.03 eV). Lower structures can still have been missed. A rebuilt layer's shift of levels depends on the structure that its search ended in, which all the methods share. In 76 such layers a second search moved it by a mean 22% (0.24 eV) in r²SCAN+rVV10, and by up to 2 eV, with a change of sign. It moved 78 plain overlayers' shifts by a mean 4%, and seven of those by 0.05 to 0.5 eV.", "lowest_structure_in_r²SCAN+rVV10": "Back bonds broken in the cell: 20. Added atoms that lie beneath a neighbour, other than H on N, O or a halogen: 0. Atoms other than H, N, O, S and halogens that lie over 1.2 Å from the starting places that they best match: 4 Zn (up to 3.7 Å; 4 lifted by over 1.5 Å, and at most 2.3). Still whole: 0 of the 12 HF. New bonds among the surface's own atoms: 8 Zn–O. Formed, and still on the surface: 4 H₂O (4 bonded to an atom of the surface).", "reaction_energies_eV (negative is downhill)": [{"reaction": "HF(g) → HF(surface, split or whole)", "mean_from_the_starting_surface": {"r²SCAN+rVV10": -1.44, "RPBE": -1.04, "rev-vdW-DF2": -1.26, "HSE06": -1.29}, "methods_on_its_sign": "they agree", "mean_from_8_to_12_in_the_cell": {"r²SCAN+rVV10": -1.15, "RPBE": -0.89, "rev-vdW-DF2": -0.99, "HSE06": -1.09}}], "taking_off_an_atom": {"about": "The energy to take one atom of the surface into the gas, alone or with ligands from within 5 Å. PET-MAD-S ranked up to 12 unlike atoms that have enough within that reach, mostly with only their own and the nearest others, and DFT relaxed what the easiest of those left behind. That had no further search, so each value is an upper bound on its reaction's energy in this cell. A lone atom was taken from a modified site. Bonds and moves are net changes, since a like atom can drop into the hole. Only these products were tried.", "from_this_surface": [{"leaves_as": "ZnF₂(g)", "its_unpaired_electrons_in_r²SCAN+rVV10": 0, "energy_eV": {"r²SCAN+rVV10": 3.21, "RPBE": 1.69, "rev-vdW-DF2": 2.54, "HSE06": 2.59}, "methods_on_the_sign": "they agree", "bonds_cut": {"Zn–O": 2, "Zn–F": 2}, "net_bonds_gained_by_the_rest": {"Zn–O": 1}, "its_ligands": "It had 2 of its 2 ligands already.", "atoms_tried": 8, "largest_move_of_the_rest_Å": 2.5}, {"leaves_as": "H₂O(g)", "its_unpaired_electrons_in_r²SCAN+rVV10": 0, "energy_eV": {"r²SCAN+rVV10": 0.87, "RPBE": 0.49, "rev-vdW-DF2": 0.83, "HSE06": 0.72}, "methods_on_the_sign": "they agree", "bonds_cut": {"Zn–O": 1}, "net_bonds_gained_by_the_rest": {"Zn–F": 2}, "its_ligands": "It had 2 of its 2 ligands already.", "atoms_tried": 7, "largest_move_of_the_rest_Å": 0.98}]}, "the_modified_layer": {"about": "All in r²SCAN+rVV10, as means over each group. For the surface's own atoms, two numbers are the values before and after the modification. Bonds are judged by distance. A back bond joins two of the starting surface's atoms, other than H and terminal groups, and counts as broken once it's 25% longer or another atom has gone into it. ICOHP (more negative for a stronger covalent bond, and not a bond energy) and the bond order ICOBI come from our DFT code's own, still provisional projection, and compare only between bonds of the same elements. Bader's charges are left out where their basins are in doubt. Löwdin's depend on the projection, and show only trends.", "added_atoms": [{"atoms": "9 F, bonded to 2 Zn", "height_over_those_Å": 0.53, "Bader_charge_e": -0.76, "Löwdin_charge_e": -0.72, "F–Zn": {"length_Å": 1.938, "range_Å": [1.89, 2.11], "ICOHP_eV": -1.63, "ICOBI": 0.18}}, {"atoms": "3 F, bonded to 1 Zn", "height_over_those_Å": 1.27, "Bader_charge_e": -0.78, "Löwdin_charge_e": -0.66, "F–Zn": {"length_Å": 1.928, "ICOHP_eV": -1.69, "ICOBI": 0.19}}, {"atoms": "12 H, bonded to 1 O", "height_over_those_Å": 0.35, "Bader_charge_e": 0.64, "Löwdin_charge_e": 0.41, "H–O": {"length_Å": 0.981, "range_Å": [0.96, 1.01], "ICOHP_eV": -9.16, "ICOBI": 0.73}}], "lowest_and_highest_added_atom_over_the_starting_top_Å": [-0.53, 3.45], "mean_distance_to_the_nearest_like_added_atom_Å": {"F": 2.97, "H": 2.09}, "the_surface's_atoms": [{"atoms": "4 O, bonded to 1 H of the added atoms", "rise_Å": -0.04, "Bader_charge_e": [-1.27, -1.25], "change_of_Löwdin_charge_e": 0.25, "back_bonds_an_atom": {"before": 4.0, "kept": 2.0, "broken": 2.0}, "kept_back_bonds": {"to": "Zn", "length_Å": [1.993, 1.94], "ICOHP_eV": [-1.87, -2.16], "ICOBI": [0.227, 0.264]}}, {"atoms": "4 lifted O, bonded to 2 H of the added atoms", "rise_Å": 2.19, "Bader_charge_e": [-1.24, -1.24], "change_of_Löwdin_charge_e": 0.48, "back_bonds_an_atom": {"before": 3.0, "kept": 0.0, "broken": 3.0, "new": {"Zn": 1.0}}}, {"atoms": "1 Zn, bonded to 1 F of the added atoms", "rise_Å": 0.28, "Bader_charge_e": [1.24, 1.33], "change_of_Löwdin_charge_e": 0.04, "back_bonds_an_atom": {"before": 3.0, "kept": 3.0}, "kept_back_bonds": {"to": "O", "length_Å": [1.888, 1.958], "ICOHP_eV": [-2.41, -2.08], "ICOBI": [0.328, 0.263]}}, {"atoms": "4 Zn, bonded to 2 F of the added atoms", "rise_Å": -0.15, "Bader_charge_e": [1.29, 1.37], "change_of_Löwdin_charge_e": 0.04, "back_bonds_an_atom": {"before": 4.0, "kept": 2.0, "broken": 2.0}, "kept_back_bonds": {"to": "O", "length_Å": [2.009, 1.943], "ICOHP_eV": [-1.75, -2.11], "ICOBI": [0.209, 0.272]}}, {"atoms": "1 lifted Zn, bonded to 2 F of the added atoms", "rise_Å": 2.24, "Bader_charge_e": [1.24, 1.4], "change_of_Löwdin_charge_e": 0.1, "back_bonds_an_atom": {"before": 3.0, "kept": 0.0, "broken": 3.0, "new": {"O": 2.0}}}, {"atoms": "2 lifted Zn, bonded to 3 F of the added atoms", "rise_Å": 2.1, "Bader_charge_e": [1.24, 1.43], "change_of_Löwdin_charge_e": 0.11, "back_bonds_an_atom": {"before": 3.0, "kept": 0.0, "broken": 3.0, "new": {"O": 1.0}}}, {"atoms": "1 lifted Zn, bonded to 4 F of the added atoms", "rise_Å": 2.32, "Bader_charge_e": [1.24, 1.46], "change_of_Löwdin_charge_e": 0.11, "back_bonds_an_atom": {"before": 3.0, "kept": 0.0, "broken": 3.0, "new": {"O": 1.0}}}], "broken_back_bonds_in_the_cell": 20}, "levels_eV": {"about": "The edges are the highest filled and lowest empty levels on the mesh, from the vacuum over the top face. The whole slab's are often states of its untreated back, so the upper half's take only levels with a third or more of their weight above about the starting slab's middle, and can jump by 1 eV or more as a level crosses that share. They are a thin slab's, which may be surface states, and aren't the bulk's ionisation energy or electron affinity.", "edges": {"r²SCAN+rVV10": {"before": {"whole_slab": [-5.91, -4.65], "upper_half": [-5.91, -4.65]}, "after": {"whole_slab": [-6.54, -5.19], "upper_half": [-7.0, -5.19]}}, "HSE06": {"before": {"whole_slab": [-6.7, -4.17], "upper_half": [-6.7, -4.17]}, "after": {"whole_slab": [-7.47, -4.82], "upper_half": [-7.97, -4.82]}}}, "rise_of_the_vacuum_level_over_the_held_atoms'_potential": {"r²SCAN+rVV10": 0.61, "RPBE": 0.66, "rev-vdW-DF2": 0.57, "HSE06": 0.74}}, "other_structures": {"others_that_r²SCAN+rVV10_relaxed_to_within_0.01_to_0.2_eV_a_cell": 3, "some_with_other_sites_or_bonds (which needn't be the next lowest)": [{"r²SCAN+rVV10_energy_above_this_one_eV_a_cell": 0.38, "added_atoms": "12 H bonded to 1 O; 4 F bonded to 1 Zn, with at least one of those over 0.6 Å above it; 4 F bonded to 2 Zn; 4 F bonded to 2 Zn, with at least one of those over 0.6 Å above it. Broken bonds of the surface's own: 12."}, {"r²SCAN+rVV10_energy_above_this_one_eV_a_cell": 0.76, "added_atoms": "8 F bonded to 1 H and 1 Zn; 8 H bonded to 1 O; 4 F bonded to 2 Zn; 4 H bonded to 2 F. Broken bonds of the surface's own: 0."}]}, "structure": {"about": "Relaxed in r²SCAN+rVV10, in Cartesian Å, and without its 64 deepest atoms.", "cell": [[12.903, 0.0, 0.0], [0.0, 10.392, 0.0], [0.0, 0.0, 29.0]], "added": ["H 5.82 3.71 14.77", "F 7.35 3.67 14.41", "H 4.67 2.89 14.13", "F 0.65 3.58 14.10", "F 9.90 4.17 13.90", "H 7.89 2.40 13.79", "H 1.60 2.31 13.70", "H 10.73 2.68 13.68", "H 12.27 2.63 13.66", "F 3.00 5.90 13.51", "F 12.68 6.23 13.39", "F 6.39 6.09 13.31", "H 7.95 0.87 13.24", "H 2.94 1.60 13.17", "F 9.38 6.55 13.05", "F 4.55 1.77 13.00", "F 8.14 9.87 11.30", "F 11.35 9.71 11.20", "F 4.92 9.65 11.16", "F 1.68 9.67 11.15", "H 9.15 7.50 10.97", "H 5.70 7.54 10.86", "H 12.16 7.51 10.81", "H 2.37 7.49 10.79"], "others": ["O 4.84 3.75 14.60", "Zn 8.10 5.08 13.29", "O 11.47 2.19 13.27", "Zn 4.74 5.13 13.21", "Zn 1.32 5.09 13.15", "O 8.29 1.76 13.11", "O 1.97 1.69 13.02", "Zn 10.99 5.48 13.00", "O 8.04 4.47 11.38", "O 4.79 4.48 11.37", "Zn 11.34 2.61 11.32", "O 1.56 4.48 11.32", "O 11.27 4.57 11.29", "Zn 8.10 2.54 11.27", "Zn 4.85 2.53 11.26", "Zn 1.66 2.53 11.24", "Zn 6.43 5.20 10.53", "Zn 3.19 5.18 10.45", "Zn 9.60 5.17 10.41", "O 0.01 1.90 10.39", "Zn 12.88 5.21 10.39", "O 9.75 1.93 10.39", "O 6.48 1.89 10.39", "Zn 0.06 10.34 10.37", "Zn 9.76 10.38 10.36", "Zn 3.31 10.32 10.35", "Zn 6.52 10.33 10.34", "O 3.14 7.12 10.33", "O 6.39 7.12 10.32", "O 0.01 7.15 10.32", "O 3.26 1.87 10.31", "O 9.73 7.10 10.30", "O 6.45 4.55 8.61", "O 3.23 4.54 8.57", "O 9.66 4.54 8.54", "O 12.90 4.53 8.53", "O 9.68 9.75 8.53", "Zn 6.47 2.59 8.52", "O 0.01 9.74 8.52", "O 6.47 9.73 8.51", "Zn 0.01 2.57 8.51", "Zn 9.70 2.58 8.51", "O 3.25 9.72 8.50", "Zn 9.65 7.77 8.49", "Zn 6.43 7.75 8.49", "Zn 3.22 7.75 8.49", "Zn 12.89 7.77 8.48", "Zn 3.24 2.58 8.47", "Zn 4.85 5.16 7.64", "Zn 8.04 5.17 7.63", "Zn 1.62 5.17 7.63", "Zn 11.28 5.18 7.63", "Zn 1.63 10.37 7.61", "Zn 11.30 10.37 7.61", "Zn 4.86 10.38 7.61", "Zn 8.08 10.39 7.60", "O 8.08 1.96 7.58", "O 11.30 1.95 7.57", "O 1.62 1.95 7.57", "O 4.87 1.95 7.57", "O 8.05 7.14 7.56", "O 11.27 7.15 7.56", "O 4.82 7.13 7.55", "O 1.59 7.14 7.55"]}, "run_times": ["r²SCAN+rVV10 relaxation of the starting surface in our DFT code, with other functionals' single points (128 atoms): 846 s on 16 vCPUs (AMD EPYC).", "r²SCAN+rVV10 relaxations of a gas in our DFT code, with other functionals' single points, 3 runs (2 to 3 atoms): 800 to 1,851 s each on 8 vCPUs (AMD EPYC, Intel Xeon).", "relaxations with the treatment undone, on the learned potential PET-MAD-S (1.6): 25 s on 16 vCPUs (AMD EPYC).", "HSE06 single points in our DFT code, from r²SCAN+rVV10's states (128 atoms): 46 s on one H200.", "basin hopping on the learned potentials PET-MAD-XS and PET-MAD-S (1.6), 2 runs (152 atoms): 7,146 to 8,354 s each on 16 vCPUs (AMD EPYC).", "random changes to structures, with no calculation, 2 runs: 7 to 8 s each on 4 vCPUs (Intel Xeon).", "relaxations with a learned potential, and not DFT, 4 runs (152 atoms): 2 to 52 s each on one shared H100.", "r²SCAN+rVV10 relaxations of a coverage's candidates in our DFT code, with other functionals' single points (152 atoms): 3,046 s on 16 vCPUs (AMD EPYC).", "r²SCAN+rVV10 relaxations of the surfaces that products leave behind, in our DFT code, with other functionals' single points (149 atoms): 5,154 s on 16 vCPUs (Intel Xeon).", "HSE06 single points in our DFT code, from r²SCAN+rVV10's states (152 atoms): 5,452 s on 32 vCPUs (Intel Xeon)."]}